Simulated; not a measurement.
{"formula": "LaGa(PO4)2", "space_group": "P-3", "property": "infrared spectrum", "method": {"name": "r²SCAN, from the harmonic vibrations at Γ and the Born charges", "program": "dft", "known_error": "In our tests of r²SCAN on 200 measured infrared and Raman lines of 41 crystals, half of the frequencies were within 1.6% and nine in ten within 7%, soft ones worst, but no intensity was compared with a measurement."}, "notes": ["By symmetry, the optical modes are 5Ag + 5Eg, seen in Raman spectra alone; and 6Au + 6Eu, seen in infrared spectra alone.", "Only a few kinds of bond are examined in naming a mode's motion, so it may also stretch others.", "The lines are at their harmonic, transverse frequencies. Stability away from Γ wasn't calculated. Intensities are areas, averaged over directions and for a mole of the formula as it's written. A relative one has the largest as 100, and is null where symmetry forbids the line. Brackets give the direction of the field that is absorbed. Only the main shares of the kinetic energy are given.", "The remaining notes are on the crystal's structure and ground state.", "The gap in r²SCAN is typically 20 to 30% too narrow, by our tests."], "values": {"infrared_active_lines": 12, "strongest_line_cm-1": 1056, "its_intensity_km_per_mol": 4030, "total_intensity_km_per_mol": 8771, "highest_polar_longitudinal_frequency_cm-1": 1168, "lines": [{"frequency_cm-1": 71, "symmetry": "Eu (⊥ c)", "relative_intensity": 9, "raman_active": false, "kinetic_energy": "La 60%, O 22%"}, {"frequency_cm-1": 148, "symmetry": "Eg", "relative_intensity": null, "raman_active": true, "kinetic_energy": "O 86%"}, {"frequency_cm-1": 166, "symmetry": "Au (∥ c)", "relative_intensity": 10, "raman_active": false, "kinetic_energy": "La 52%, O 34%"}, {"frequency_cm-1": 169, "symmetry": "Eu (⊥ c)", "relative_intensity": 3, "raman_active": false, "kinetic_energy": "O 85%", "motion": "turns PO₄ groups"}, {"frequency_cm-1": 214, "symmetry": "Ag", "relative_intensity": null, "raman_active": true, "kinetic_energy": "O 78%, P 22%"}, {"frequency_cm-1": 248, "symmetry": "Au (∥ c)", "relative_intensity": 0, "raman_active": false, "kinetic_energy": "O 66%, Ga 23%", "motion": "turns PO₄ groups"}, {"frequency_cm-1": 254, "symmetry": "Eu (⊥ c)", "relative_intensity": 29, "raman_active": false, "kinetic_energy": "Ga 53%, O 42%"}, {"frequency_cm-1": 262, "symmetry": "Eg", "relative_intensity": null, "raman_active": true, "kinetic_energy": "O 85%"}, {"frequency_cm-1": 329, "symmetry": "Ag", "relative_intensity": null, "raman_active": true, "kinetic_energy": "O 78%, P 22%"}, {"frequency_cm-1": 369, "symmetry": "Au (∥ c)", "relative_intensity": 6, "raman_active": false, "kinetic_energy": "Ga 58%, O 36%", "motion": "stretches Ga–O"}, {"frequency_cm-1": 420, "symmetry": "Eu (⊥ c)", "relative_intensity": 2, "raman_active": false, "kinetic_energy": "O 95%", "motion": "bends PO₄ groups"}, {"frequency_cm-1": 448, "symmetry": "Eg", "relative_intensity": null, "raman_active": true, "kinetic_energy": "O 98%", "motion": "bends PO₄ groups"}, {"frequency_cm-1": 536, "symmetry": "Au (∥ c)", "relative_intensity": 12, "raman_active": false, "kinetic_energy": "O 73%, P 27%", "motion": "bends PO₄ groups"}, {"frequency_cm-1": 580, "symmetry": "Ag", "relative_intensity": null, "raman_active": true, "kinetic_energy": "O 87%", "motion": "bends PO₄ groups"}, {"frequency_cm-1": 601, "symmetry": "Eg", "relative_intensity": null, "raman_active": true, "kinetic_energy": "O 70%, P 30%", "motion": "bends PO₄ groups"}, {"frequency_cm-1": 602, "symmetry": "Eu (⊥ c)", "relative_intensity": 13, "raman_active": false, "kinetic_energy": "O 62%, P 34%", "motion": "bends PO₄ groups"}, {"frequency_cm-1": 1009, "symmetry": "Ag", "relative_intensity": null, "raman_active": true, "kinetic_energy": "O 93%", "motion": "stretches P–O"}, {"frequency_cm-1": 1011, "symmetry": "Au (∥ c)", "relative_intensity": 0, "raman_active": false, "kinetic_energy": "O 94%", "motion": "stretches P–O"}, {"frequency_cm-1": 1031, "symmetry": "Eg", "relative_intensity": null, "raman_active": true, "kinetic_energy": "O 61%, P 39%", "motion": "stretches P–O antisymmetrically"}, {"frequency_cm-1": 1044, "symmetry": "Au (∥ c)", "relative_intensity": 33, "raman_active": false, "kinetic_energy": "O 66%, P 34%", "motion": "stretches P–O antisymmetrically"}, {"frequency_cm-1": 1056, "symmetry": "Eu (⊥ c)", "relative_intensity": 100, "raman_active": false, "kinetic_energy": "O 62%, P 38%", "motion": "stretches P–O antisymmetrically"}, {"frequency_cm-1": 1111, "symmetry": "Ag", "relative_intensity": null, "raman_active": true, "kinetic_energy": "O 64%, P 36%", "motion": "stretches P–O antisymmetrically"}]}, "structure": {"cell": {"a": 4.87, "c": 6.907}, "sites": [["La", "1a", 0, 0, 0], ["Ga", "1b", 0, 0, 0.5], ["P", "2d", "1/3", "2/3", 0.255], ["O", "2d", "1/3", "2/3", 0.0326], ["O", "6g", 0.0729, 0.3366, 0.3197]], "relaxed_in": "r²SCAN", "starting_structure": "a calculated one from the Alexandria database"}, "ground_state": {"method": "r²SCAN", "program": "dft", "energy_above_hull_meV_per_atom": 40, "magnetic_order": "none"}, "notes_on_the_results": {"notes": ["The Born charges, as means over directions and each element's atoms, are 4.14 for La, 3.60 for Ga, 3.48 for P and −1.84 for O. A line's dipole needn't follow from the mean Born charges, since their principal values run from −2.85 to −1.11 for O."]}, "run_times": {"this_property": ["r²SCAN DFPT Γ-point phonons, permittivity and Born charges with their ground state (12 atoms, 81 k-points, further k-points of its own for the field's response): 18 s on 16 vCPUs (Intel Xeon)."]}}